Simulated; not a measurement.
{"formula": "YPtSb", "space_group": "F-43m", "property": "the gap and the moments in a hybrid functional", "method": {"name": "a hybrid functional, starting from the crystal as relaxed in r²SCAN", "program": "dft", "settings": {"hybrid": "r2SCAN0"}, "run_in": "r²SCAN0", "as_run": ["The DFT code calculated the crystal as relaxed in r²SCAN, with no atom moved, in r²SCAN0, which has 25% exact exchange at every range, with the rest of exchange and correlation from r²SCAN."], "in_general": "Bands and any moments are made self-consistent in the hybrid from the ground state's magnetic order, with atoms held and without spin–orbit coupling. The less a crystal screens, the more exact exchange it needs. In our tests against 125 nonmagnetic solids' measured gaps, HSE06 was mostly nearer where PBE0 gave under 5 eV, which averaged 0.5 too wide. PBE0 was nearer above. Beyond 6.5 eV both fell short. The DFT code gives the levels and the moments, and our own scripts find the band edges among them."}, "notes": ["The DFT code calculated the crystal as relaxed in r²SCAN, with no atom moved, in r²SCAN0, which has 25% exact exchange at every range, with the rest of exchange and correlation from r²SCAN."], "values": {"band_gap_by_r²SCAN0_in_eV": 1.51}, "structure": {"cell": {"a": 6.585}, "sites": [["Y", "4a", 0, 0, 0], ["Pt", "4c", 0.25, 0.25, 0.25], ["Sb", "4b", 0.5, 0.5, 0.5]], "relaxed_in": "r²SCAN", "starting_structure": "a measured one from the Crystallography Open Database"}, "notes_on_the_results": {"notes": ["Band gap (r²SCAN0): 1.51 eV, direct, at Γ. r²SCAN's own gap is 0.46 eV, and direct."]}, "run_times": {"this_calculation": ["r²SCAN0 single point (3 atoms, 6×6×6 k-mesh): 10 s on 16 vCPUs (Intel Xeon)."]}}